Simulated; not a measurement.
{"formula": "AgTiMoO6", "space_group": "P1", "property": "effective masses", "method": {"name": "r²SCAN without spin–orbit coupling or phonons, as the bare bands' conductivity masses, averaged over each edge's carriers at 300 K", "program": "The DFT code and BoltzTraP2 26.3.1", "known_error": "We have no test on magnets, whose masses depend strongly on the functional."}, "notes": ["A carrier's mass is the harmonic mean over directions.", "The distance to the next band is the least at one k-point, among the states within 0.1 eV of the edge.", "The moments are held in their order, which a real crystal may have lost at 300 K. Another order, even of nearly the same energy, can halve or double a heavy mass.", "The remaining notes are on the crystal's structure and ground state.", "r²SCAN can choose the wrong magnetic order, or give one to a crystal that really has none."], "caution": "Some of these results are doubtful; see the notes after them.", "structure": {"cell": {"a": 4.776, "b": 5.063, "c": 5.097, "alpha": 117.47, "beta": 93.74, "gamma": 93.27}, "sites": [["Ag", "1a", 0, 0, 0], ["Ti", "1a", 0.5609, 0.6694, 0.3376], ["Mo", "1a", 0.4619, 0.331, 0.6593], ["O", "1a", 0.2795, 0.5983, 0.6009], ["O", "1a", 0.283, 0.9848, 0.3486], ["O", "1a", 0.2957, 0.3365, 0.9819], ["O", "1a", 0.7276, 0.6511, 0.0103], ["O", "1a", 0.7292, 0.0171, 0.6588], ["O", "1a", 0.7302, 0.3943, 0.4165]], "relaxed_in": "r²SCAN", "starting_structure": "a calculated one from the Alexandria database"}, "values": {"electron_mass_mₑ": 2.9, "electron_masses_by_direction_mₑ": {"at 21° from the normal to the bc plane": 1.5, "at 7° from [01−1]": 3.1, "at 20° from [1−1−1]": 29}, "electron_density_of_states_mass_mₑ": 8.8, "effective_density_of_conduction_states_at_300_K_per_cm3": 6.6e+20, "distance_to_the_next_conduction_band_of_its_spin_eV": 1.74, "hole_mass_mₑ": 1.9, "hole_masses_by_direction_mₑ": {"at 4° from [01−1]": 1.0, "at 4° from a": 2.6, "at 11° from [011]": 4.5}, "hole_density_of_states_mass_mₑ": 2.5, "effective_density_of_valence_states_at_300_K_per_cm3": 1e+20, "distance_to_the_next_valence_band_of_its_spin_eV": 0.36}, "ground_state": {"method": "r²SCAN", "program": "dft", "energy_above_hull_meV_per_atom": 82, "magnetic_order": "antiferromagnetic"}, "notes_on_the_results": {"notes": ["The gap of these bands, 0.53 eV, is well under HSE06's, 1.77, so their edges may be other states than the real ones, or have other shapes.", "The magnetic cell is twice as large as the crystal's primitive cell. That folds the bands, so the next band can be the same one, brought from another wavevector.", "The remaining notes are on the crystal's structure and ground state.", "Without a U, the gap in r²SCAN of a compound with moments on an open d shell can be several times too narrow."]}, "run_times": {"this_property": ["r²SCAN single point with band energies, 6 runs (18 atoms, 480 k-points, spin-polarised): from 52 s (bands at 1 k-point) to 2.1 min (bands at 320 k-points) on 16 vCPUs (AMD EPYC), summing to 9.7 min.", "BoltzTraP2, band interpolation and Boltzmann transport (18 atoms, 6 bands, 645 irreducible k-points): 13 s on 4 vCPUs (AMD EPYC).", "Together these used 2.6 vCPU-hours."]}}